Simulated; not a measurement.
{"formula": "Zn4P6N12Te", "space_group": "I-43m", "property": "large polarons", "method": {"name": "r²SCAN, by Fröhlich's model and Feynman's solution of it, from the band masses, the Born charges and the vibrations at Γ", "program": "dft", "known_error": "In our tests on six simple semiconductors and halides, the electrons' coupling lay within 20% of the value that follows from measurements in five (listed by Devreese, arXiv:cond-mat/0004497) and was half of it in CuCl (whose measured phonon we took from memory), and holes, edges of d or f bands and compounds of Pb, Bi or Po weren't tested."}, "notes": ["Spin–orbit coupling is left out. Where an edge is made of the levels of Te, other than s levels, it can change that carrier's mass severalfold, and the other values change with the mass.", "Masses are in electron masses, at the polar phonons' energy from each band edge, and α is the Fröhlich coupling. The model leaves out short-range forces, which can trap a carrier whatever its α.", "Here k is in the reciprocal vectors of the cell that is given.", "The remaining notes are on the crystal's structure and ground state.", "The gap in r²SCAN is typically 20 to 30% too narrow, by our tests.", "With spin–orbit coupling a gap in r²SCAN is usually too narrow, so it needn't be nearer the real one than the gap without."], "structure": {"cell": {"a": 8.3}, "sites": [["Zn", "8c", 0.1804, 0.1804, 0.1804], ["P", "12d", 0.25, 0.5, 0], ["N", "24g", 0.1423, 0.1423, 0.4172], ["Te", "2a", 0, 0, 0]], "relaxed_in": "r²SCAN", "starting_structure": "a guess, made by putting other elements into another crystal's structure, and relaxing or resizing it with learned potentials"}, "values": {"electron_frohlich_coupling": 1.51, "electron_polaron_binding_meV": 130, "electron_polaron_mass_m_e": 1.5, "hole_frohlich_coupling": null, "hole_polaron_binding_meV": null, "hole_polaron_mass_m_e": null, "mean_longitudinal_polar_phonon_meV": 84}, "ground_state": {"method": "r²SCAN", "program": "dft", "energy_above_hull_meV_per_atom": 0, "magnetic_order": "none"}, "notes_on_the_results": {"notes": ["ε∞ is 4.44 and ε₀ is 8.37, and 1/ε∞ − 1/ε₀, as a mean over directions, is 0.106. The longitudinal polar modes that screen most lie between 26 and 142 meV. One mean stands for them only roughly.", "Electrons, at a point near k = (0.06, 0.06, 0): the conductivity mass is 1.2, and α uses ⟨√m⟩² = 1.1, over 3 bands. Summed over the polar modes, α is 1.51, and with a mean phonon of 84 meV the length √(ħ/2mω) is 6.3 Å. The polaron is bound by 130 meV, and its mass is 1.5. The bands' mixing, which is left out, would make the polaron heavier.", "Holes, at N: the conductivity mass is 3.6, and α uses ⟨√m⟩² = 6.6. Summed over the polar modes, α is 3.65, and with a mean phonon of 84 meV the length √(ħ/2mω) is 2.6 Å. The polaron is bound by 324 meV, and its mass is 26. With the band's anisotropy, the coupling is taken to add to the polaron's mass as α = 6.10 would in a round band. By direction and band, the masses run from about 1.6 to 74 or more, so one mass stands for them only roughly. The polaron's binding and mass are unsure, and α is rough, since the length is too short for a model that treats the crystal as a continuum. None of these numbers for the holes counts as a value, since in r²SCAN another valley at a point near k = (0.15, 0.15, 0), or a flat stretch of the band, lies within 0.05 eV of their edge, and the model leaves that out."]}, "run_times": {"this_property": ["r²SCAN DFPT Γ-point phonons, permittivity and Born charges with their ground state (23 atoms, 32 k-points, further k-points of its own for the field's response): 34 s on 16 vCPUs (AMD EPYC).", "r²SCAN single point with band energies, 2 runs (23 atoms, 32 k-points): 12 s (bands at 49 k-points) and 23 s (bands at 92 k-points) on 16 vCPUs (AMD EPYC).", "r²SCAN single point with band energies, 3 runs (23 atoms, 32 k-points): from 10 s (bands at 1 k-point) to 14 s (bands at 9 k-points) on 4 vCPUs (AMD EPYC), summing to 38 s.", "Together these used 21 vCPU-minutes."]}}